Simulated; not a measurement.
{"formula": "Cd3ZnTe4", "space_group": "I-42m", "property": "Pockels effect", "method": {"name": "r²SCAN perturbation theory for χ⁽²⁾, the Raman tensors and the Born charges, and r²SCAN+rVV10 finite displacements for the vibrations at Γ, in a clamped cell at 0 K and at low optical frequency", "program": "The DFT code, with our own scripts for combining those by Veithen, Gonze and Ghosez's formula", "known_error": "In our tests on three crystals whose gaps in r²SCAN are under 1.5 eV, CdSe's r was 0.9 times the measured one, GaAs's 1.4 times, and CuCl's had the wrong sign."}, "notes": ["r is in Voigt's notation, with x, y and z along a, b and c. Symmetry gives the entries that aren't listed, and all change sign in the inverted crystal.", "Each largest value is over all polarisations of the light and directions of the field. The field's sense, which isn't given, is the one that makes r positive, and its parts' signs follow that.", "A field E changes the refractive index n by −n³rE/2.", "The values leave out spin–orbit coupling.", "The remaining notes are on the crystal's structure and ground state.", "The gap in r²SCAN+rVV10 is typically 20 to 30% too narrow, by our tests.", "With spin–orbit coupling a gap in r²SCAN+rVV10 is usually too narrow, so it needn't be nearer the real one than the gap without."], "structure": {"cell": {"a": 6.409, "c": 12.79}, "sites": [["Cd", "2a", 0, 0, 0], ["Cd", "4d", 0, 0.5, 0.25], ["Zn", "2b", 0, 0, 0.5], ["Te", "8i", 0.2377, 0.2377, 0.3803]], "relaxed_in": "r²SCAN+rVV10", "starting_structure": "a calculated one from the Alexandria database"}, "values": {"largest_r_pm_per_V": 5.87, "largest_n3r_pm_per_V": 123, "largest_n3r_over_the_permittivity_along_the_field_pm_per_V": 11.7, "of_the_largest_r": {"light_polarised": "at θ = 55° from z and φ = 45° from x", "field": "at θ = 55° from z and φ = 45° from x", "electrons_part_pm_per_V": 5.2, "ions_part_pm_per_V": 0.67, "clamped_permittivity_along_the_field": 10.5, "vibrations_that_give_most": [{"frequency_cm-1": 146, "part_pm_per_V": 0.19, "kinetic_energy": "52% on Te and 45% on Cd"}, {"frequency_cm-1": 127, "part_pm_per_V": 0.1, "kinetic_energy": "78% on Cd, 12% on Zn and 10% on Te"}, {"frequency_cm-1": 170, "part_pm_per_V": 0.08, "kinetic_energy": "59% on Zn and 40% on Te"}]}, "r_pm_per_V": {"r41": 5.1, "r63": 5.06}, "electrons_parts_pm_per_V": {"r41": 4.51, "r63": 4.48}, "ions_parts_pm_per_V": {"r41": 0.59, "r63": 0.58}, "refractive_indices_for_light_polarised": {"across c": 2.76, "along c": 2.75}}, "ground_state": {"method": "r²SCAN+rVV10", "program": "dft", "energy_above_hull_meV_per_atom": 4, "magnetic_order": "none"}, "notes_on_the_results": {"notes": ["The electrons' response keeps r²SCAN's own gap, which is about 1.3 eV on its k-mesh, though a mesh can miss the band edges. The cell is clamped, as above its acoustic resonances, so the part that a piezoelectric strain adds is left out.", "The product n³r is largest for about the same light and field as r.", "The ratio of n³r to the clamped permittivity along the field is largest for about the same light and field as r."]}, "run_times": {"this_property": ["r²SCAN DFPT Raman tensors and χ⁽²⁾ with their ground state (8 atoms, 4×4×4 k-mesh, 9×9×9 k-mesh for the density and further k-points of its own for the field's response): 18 min on 16 vCPUs (AMD EPYC).", "r²SCAN+rVV10 finite-difference Γ-point phonons with their ground state (8 atoms, 5×5×5 k-mesh): 1.9 min on 16 vCPUs (Intel Xeon).", "r²SCAN DFPT permittivity and Born charges with their ground state (8 atoms, 5×5×5 k-mesh, 7×7×7 k-mesh for the density and further k-points of its own for the field's response): 1.8 min on 4 vCPUs (AMD EPYC).", "Together these used 5.4 vCPU-hours."]}}